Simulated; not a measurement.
{"formula": "Ca", "space_group": "Fm-3m", "property": "relaxed structure and ground state", "method": {"name": "r²SCANh", "program": "dft", "in_general": "The crystal is relaxed with density functional theory in a plane-wave PAW code, using r²SCANh, a hybrid of r²SCAN with a tenth of exact exchange, with spin. DFT starts from a learned potential's guess (PET-MAD or PET-OMat) where that lies near the starting structure, and from the starting structure too where the guess goes far. A few collinear magnetic orders are tried wherever a moment survives, and the relaxation keeps the starting symmetry unless such an order lowers it. All this is at 0 K, for perfectly ordered crystals, without zero-point energy, spin–orbit coupling, a Hubbard U or long-range dispersion forces. Here r²SCAN relaxes each crystal first and searches its magnetic orders. r²SCANh then relaxes it again on a coarser k-mesh, and its energy is corrected to the usual mesh by the change that r²SCAN shows between the two. That leaves an error of about 2 meV per atom in an insulator, and up to 20 in a metal. Where both functionals give a crystal no moments and a gap of over 0.15 eV, and r²SCAN shows that the coarser mesh displaces its structure, that is corrected in the same way."}, "notes": ["r²SCANh began from r²SCAN's result, and ran on a coarser k-mesh. Its energy is corrected to the usual mesh by the change that r²SCAN shows between the two, which in a metal leaves it uncertain by 5 to 20 meV per atom."], "structure": {"cell": {"a": 5.589}, "sites": [["Ca", "4a", 0, 0, 0]], "relaxed_in": "r²SCANh", "starting_structure": "a measured one from the Crystallography Open Database", "before_relaxation": {"space_group": "Fm-3m", "cell": {"a": 5.588}, "sites": [["Ca", "4a", 0, 0, 0]]}}, "values": {"volume_Å3_per_atom": 43.64, "density_g_per_cm3": 1.52, "formation_energy_eV_per_atom": 0.0, "band_gap_eV": 0.0, "magnetic_order": "none"}, "measured": ["Measured at 299 K: a = 5.588 Å (Bernstein and Smith, Acta Crystallographica, 1959; COD 9011033). The relaxed volume is 0.1% larger."], "notes_on_the_results": {"notes": ["Relaxed Ca: space group Fm-3m, 1 atom in the primitive cell, 43.64 Å³ per atom, 1.52 g/cm³", "Neighbours: Ca has 12 Ca at 3.95 Å [cuboctahedron].", "Formation energy: 0.000 eV per atom, from fcc Ca (space group Fm-3m).", "Magnetism: no moments.", "r²SCAN had relaxed the crystal to 43.15 Å³ per atom.", "Band gap (r²SCANh): none, so it is a metal."]}, "run_times": {"this_calculation": ["r²SCAN single point, 3 runs (1 atom): from 1 s (6×6×6 k-mesh, spin-polarised) to 1 s (1,024 k-points) on 4 vCPUs (AMD EPYC), summing to 3 s.", "r²SCAN relaxation, 3 runs (1 atom): from 4 s (17×17×17 k-mesh, 4 steps) to 5 s (13×13×13 k-mesh, spin-polarised, 2 steps) on 4 vCPUs (AMD EPYC), summing to 14 s.", "r²SCANh relaxation (1 atom, 1,024 k-points, 4 steps): 62 s on 16 vCPUs (AMD EPYC).", "Together these used 18 vCPU-minutes."]}}